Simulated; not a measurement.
{"formula": "Na3V3O8", "space_group": "C2/m", "property": "relaxed structure and formation energy", "method": {"name": "r²SCAN+U (U = 1 eV on V)", "program": "dft", "known_error": "On oxides and halides with a U in our tests, it missed measured formation enthalpies by 0.03 eV per atom and volumes by 1% on average. Its competing phases and elements may have used any of our builds. Put on one zero, their energies agreed within 0.13 meV per atom in nine of ten, but about one magnetic run in fifty ended in another state."}, "notes": ["A learned potential took the relaxation's first steps, and DFT finished it. No distortion of lower symmetry was looked for, except any that an order of spins or orbitals brings, so the crystal may be unstable against one.", "The hull is built from a list of measured and predicted phases of these elements, in the same method. Most of those were relaxed by a learned potential and then loosely by DFT, which in a few left the potential's cell as it was.", "The energies of the metals with a U, and of O₂, F₂ and Cl₂, each have a shift that is fitted to measured formation enthalpies.", "A label such as Na1 counts that element's sites, in the structure's order.", "The formation energy is relative to bcc Na, V's fitted energy and O₂'s fitted energy.", "Its gap is called direct or indirect in the zone of the magnetic cell, which is twice as large as the crystal's primitive cell and folds its bands.", "In our tests on oxides, the gap in r²SCAN with a U missed measured ones by 0.5 eV on average, and was about as often too wide as too narrow.", "r²SCAN+U can choose the wrong magnetic order, or give one to a crystal that really has none."], "caution": "Some of these results are doubtful; see the notes after them.", "values": {"formation_energy_eV_per_atom": -2.401, "energy_above_hull_meV_per_atom": 8, "band_gap_eV": 1.53, "gap_is_direct": false, "least_direct_gap_eV": 1.58, "density_g_per_cm3": 3.3, "volume_Å3_per_atom": 12.58, "magnetic_order": "antiferromagnetic", "kind_of_order_is_decided_in_this_method": true, "net_moment_μB_per_formula_unit": 0.0, "dimensions_of_bonding": 3, "is_polar": false, "nearest_neighbours_Å": {"V–O": 1.65, "Na–O": 2.24}, "neighbours": {"Na1": "6 O (2 at 2.37 and 4 at 2.51 Å) [NaO₆ octahedron, angles 67 to 113°]", "Na2": "6 O (4 at 2.24 to 2.49 and 2 at 2.86 Å) [4 more O at 3.15 to 3.16 Å]", "V1": "6 O (4 at 2.01 and 2 at 2.03 Å) [VO₆ octahedron]", "V2": "4 O (1 at 1.65, 1 at 1.69 and 2 at 1.76 Å) [VO₄ tetrahedron]", "O1": "2 V at 1.69 and 2.03 Å (145° apart) and 1 Na at 2.27 Å", "O2": "1 V at 1.65 Å and 2 Na at 2.24 and 2.37 Å", "O3": "2 V at 1.76 and 2.01 Å (134° apart) and 3 Na (1 at 2.49, 1 at 2.51 and 1 at 2.86 Å)"}, "shortest_distances_of_other_pairs_Å": {"Na–V": 3.04, "Na–Na": 3.33, "V–V": 3.47}, "lowest_mixture_of_other_formulas": [{"formula": "Na3V5O12", "space_group": "Ia-3d", "share_of_atoms": 0.714, "formation_energy_eV_per_atom": -2.457, "structure_is_from": "Alexandria"}, {"formula": "Na3VO4", "space_group": "Pmn2_1", "share_of_atoms": 0.286, "formation_energy_eV_per_atom": -2.288, "structure_is_from": "the Materials Project"}], "energy_above_that_mixture_meV_per_atom": 8}, "structure": {"cell": {"a": 8.979, "b": 5.624, "c": 6.976, "beta": 91.68}, "sites": [["Na", "2a", 0, 0, 0], ["Na", "4i", 0.3129, 0, 0.7557], ["V", "2c", 0, 0, 0.5], ["V", "4i", 0.3502, 0, 0.2769], ["O", "4i", 0.2214, 0, 0.4487], ["O", "4i", 0.2601, 0, 0.0669], ["O", "8j", 0.0355, 0.2467, 0.7041]], "relaxed_in": "r²SCAN+U (U = 1 eV on V)", "before_relaxation": {"source": "a calculated one from the Alexandria database", "space_group": "C2/m", "cell": {"a": 9.172, "b": 5.735, "c": 7.081, "beta": 91.63}, "sites": [["Na", "2a", 0, 0, 0], ["Na", "4i", 0.315, 0, 0.7558], ["V", "2c", 0, 0, 0.5], ["V", "4i", 0.3501, 0, 0.2773], ["O", "4i", 0.2209, 0, 0.4494], ["O", "4i", 0.2602, 0, 0.0662], ["O", "8j", 0.0362, 0.2473, 0.7046]]}}, "notes_on_the_results": {"notes": ["Through its 6 O, Na1 shares faces with 2 Na, edges with 2 V, and corners with 4 Na (Na–O–Na 94°) and 6 V. Through its 6 O, Na2 shares faces with 1 Na and 1 V, an edge with 1 V, and corners with 6 Na (Na–O–Na 94 to 163°) and 6 V. Through its 6 O, V1 shares faces with 2 Na, edges with 2 Na, and corners with 4 Na and 6 V (V–O–V 134 to 145°). Through its 4 O, V2 shares an edge with 1 Na, and corners with 7 Na and 3 V (V–O–V 134 to 145°).", "Another structure of this formula, one built by analogy with a form of Na₃VP₂O₈, in space group C2/c, lies 5 meV per atom below the crystal. That structure has a formation energy of −2.407 eV per atom and 12.5 Å³ per atom, and is listed with 28 atoms in its primitive cell. On its own mesh of k-points, that structure's gap is 1.3 eV in r²SCAN+U (a full calculation may find another magnetic order, and a gap that differs by about 1 eV).", "Occupations of the d shells' natural orbitals, out of 1 for each spin, with U = 1 eV on V: V1, majority 0.96, 0.95, 0.27, 0.21, 0.14 and minority 0.22, 0.20, 0.10, 0.07 × 2; V2, majority 0.37, 0.35, 0.34, 0.31, 0.30 and minority 0.36, 0.35, 0.34, 0.29, 0.28.", "The electrons with a U may settle in several states, and this is the lowest that a search found in this cell."]}, "run_times": {"relaxation_and_ground_state": ["The learned potential PET-OMat, first guess at the structure, which DFT may not use (14 atoms): 10 s on 4 vCPUs (AMD EPYC).", "r²SCAN+U single point, 11 runs: from 7 s (14 atoms, 36 k-points, light settings) to 39 s (28 atoms, 25 k-points, spin-polarised, light settings) on 4 vCPUs (Intel Xeon), summing to 4.5 min.", "r²SCAN+U single point, 8 runs (spin-polarised): from 10 s (28 atoms, 18 k-points, light settings) to 2.0 min (28 atoms, 144 k-points) on 16 vCPUs, summing to 4.5 min.", "r²SCAN+U search for the lowest filling of the orbitals, 2 runs (spin-polarised, light settings): 53 s (28 atoms, 12 k-points) and 74 s (14 atoms, 18 k-points) on 4 vCPUs (Intel Xeon).", "r²SCAN+U relaxation (14 atoms, 48 k-points, spin-polarised, 8 steps): 12 s on 16 vCPUs (AMD EPYC).", "r²SCAN+U single point with band energies, 2 runs (28 atoms, 144 k-points, spin-polarised): 24 s (bands at 36 k-points) and 1.9 min (bands at 113 k-points) on 16 vCPUs.", "Together these used 2.3 vCPU-hours."]}}